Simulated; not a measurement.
{"formula": "GdZn3N3", "space_group": "P6_3/mmc", "property": "refractive index and optical absorption", "method": {"name": "r²SCAN by independent particles, moved to HSE06's gap, without excitons, local fields, phonons or spin–orbit coupling", "program": "dft", "known_error": "We have no test on magnets, and in our tests on 54 other crystals with direct gaps over 1.2 eV, it missed the refractive index measured below the gap by 3% on average."}, "notes": ["In a magnet one shift for all transitions is crude, and those within an ion's own shell, which colour many such crystals, are missing. r²SCAN misplaces the f levels of Gd, so the transitions from or to them are unreliable.", "The onsets share the error of HSE06's gap. In our tests on 150 semiconductors to which it gave 1 to 4 eV, HSE06 missed the measured gap by 0.3 eV on average, and was up to about 1 eV too narrow in ionic ones.", "The remaining notes are on the crystal's structure and ground state.", "r²SCAN can choose the wrong magnetic order, or give one to a crystal that really has none."], "caution": "Some of these results are doubtful; see the notes after them.", "structure": {"cell": {"a": 3.421, "c": 17.287}, "sites": [["Gd", "2a", 0, 0, 0], ["Zn", "2c", "1/3", "2/3", 0.25], ["Zn", "4f", "1/3", "2/3", 0.6336], ["N", "2d", "1/3", "2/3", 0.75], ["N", "4f", "1/3", "2/3", 0.082]], "relaxed_in": "r²SCAN", "starting_structure": "a calculated one, made by putting other elements into a structure from the Materials Project or the Crystallography Open Database and relaxing it with the learned potential PET-OMat"}, "values": {"refractive_index_at_long_wavelengths": 2.61, "electronic_permittivity": 6.79, "refractive_index_at_589_nm": 2.81, "refractive_index_at_589_nm_by_polarisation": {"across c": 2.83, "along c": 2.76}, "birefringence_at_long_wavelengths": 0.039, "birefringence_at_589_nm": 0.072, "abbe_number": null, "onset_of_direct_absorption_at_1_per_μm_eV": 1.83, "onset_above_band_gap_eV": 0.03, "onset_of_direct_absorption_at_10_per_μm_eV": 3.29, "direct_absorption_at_589_nm_per_μm": 3.0, "efficiency_of_an_ideal_solar_cell_0.5_μm_thick_by_direct_absorption_percent": 25.1}, "ground_state": {"method": "r²SCAN", "program": "dft", "energy_above_hull_meV_per_atom": 0, "magnetic_order": "antiferromagnetic"}, "notes_on_the_results": {"notes": ["Every transition is moved up by 0.87 eV, which makes the least direct gap 1.80 eV, as in HSE06. That is also its band gap.", "The transition across r²SCAN's least direct gap is allowed: its Kane energy 2|p|²/m is 3.07 eV, as a mean over polarisations (4.6 across c and 0.00 along c). That is summed over the 2 transitions within about 0.03 eV of the lowest.", "Some polarisation reaches 1 per μm at 1.81 eV, and at 2.61 eV all of them do, a spread of 0.80 eV. By axis, it is first reached at 1.81 eV across c and 2.61 eV along c.", "Up to 9 eV, the mean ε₂, smoothed by 0.1 eV, has peaks of 7.7 at 4.9 eV, 7.7 at 6.4 eV and 7.2 at 7.4 eV.", "Light of 589 nm lies above the direct gap, so the index there is the real part of a complex one, which we haven't tested and which can change fast with the wavelength. The mean index rises by 0.0093 from 656 to 486 nm, for an Abbe number of 194.4, which doesn't count, since the crystal absorbs at or near those wavelengths.", "Sunlight (AM1.5G) offers 19.7 mA/cm² above the band gap of 1.80 eV, of which a film 500 nm thick on a mirror, with no reflection at its front, absorbs 18.2. With only the radiative loss of a perfect absorber with that gap, a film's efficiency would be 25.1%.", "The order of its spins splits polarisations that the given structure makes alike, so the spread of the onsets is unsure, and the birefringence may owe something to that order.", "The remaining notes are on the crystal's structure and ground state.", "At its size, the gap in r²SCAN is typically 20 to 40% too narrow, by our tests, and can be under half the real one."]}, "run_times": {"this_property": ["HSE06 single point with band energies (28 atoms, 18 k-points, bands at 1 k-point, spin-polarised): 57 s on 16 vCPUs (AMD EPYC).", "r²SCAN single point with independent-particle optics (28 atoms, 216 k-points, 264 bands, k·p interpolation between the k-points, spin-polarised): 98 s on 16 vCPUs (AMD EPYC).", "r²SCAN single point with independent-particle optics (28 atoms, 216 k-points, 1 k-point for the optics, 84 empty bands, spin-polarised): 2.5 min on 16 vCPUs (AMD EPYC).", "Together these used 81 vCPU-minutes."]}}